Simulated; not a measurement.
{"formula": "RbC8", "space_group": "Fddd", "property": "sound speeds, the Debye temperature, and rough estimates of the thermal conductivity", "method": {"name": "Christoffel's equation for sound, starting from the crystal as relaxed in rev-vdW-DF2", "program": "VASP 6.6.1", "run_in": "rev-vdW-DF2", "by_quantity": ["Debye temperature, longitudinal speed of sound, transverse speed of sound: rev-vdW-DF2, from the elastic constants"], "in_general": "The elastic constants, from strained cells in the ground state's own method, give the speeds and the Debye temperature. Cahill's model gives the conductivity of a glass, and Slack's formula a rough one for the crystal, with no scattering calculated and the anharmonicity guessed from Poisson's ratio. In our test on 51 measured crystals, with r²SCAN's elastic constants, Slack's was typically off by a factor of 2.6, either way. The ground state's own program gives the stresses. Our own scripts fit the elastic constants to them, and apply the published formulas."}, "structure": {"origin_choice": 2, "cell": {"a": 4.964, "b": 8.598, "c": 22.531}, "sites": [["Rb", "8a", 0.125, 0.125, 0.125], ["C", "32h", 0.1251, 0.2917, 0], ["C", "32h", 0.125, 0.2917, 0.5012]], "relaxed_in": "rev-vdW-DF2", "starting_structure": "a calculated one from the Alexandria database"}, "values": {"longitudinal_sound_speed_of_a_polycrystal_in_km/s": 8.78, "shear_sound_speed_of_a_polycrystal_in_km/s": 5.28, "Debye_mean_of_the_sound_speeds_in_km/s": 2.73, "highest_sound_speed_in_any_direction_in_km/s": 15.5, "lowest_sound_speed_in_any_direction_in_km/s": 1.27, "acoustic_impedance_of_a_polycrystal_in_MRayl": 22.0, "Debye_temperature_from_the_elastic_constants_in_K": 343, "least_lattice_thermal_conductivity_at_300_K_by_Cahill's_model_in_W/(m_K)": 1.4, "lattice_thermal_conductivity_at_300_K_by_Slack's_formula_in_W/(m_K)": null}, "notes_on_the_results": {"notes": ["Sound, from the elastic constants by VASP's rev-vdW-DF2: in a polycrystal 8.78 km/s lengthwise and 5.28 in shear, from a bulk modulus of 100 GPa, a shear modulus of 69.9 GPa and a density of 2.51 g/cm³. Its acoustic impedance is 22.0 MRayl.", "The three waves' speeds in km/s are 15.50, 10.12 and 1.27 along a; 15.50, 10.12 and 1.40 along b; 4.11, 1.40 and 1.27 along c. Over all directions they range from 1.27 to 15.50.", "Debye temperature: 343 K, from a mean speed of 2.73 km/s, which is over the single crystal's directions and weights the slowest waves most.", "Cahill's model gives 1.40 W/(m K) at 300 K for the conductivity that its lattice would have as a glass, which is roughly the least that it could have.", "In rev-vdW-DF2 it is a metal, whose electrons carry and scatter heat, so Slack's estimate is left out."]}, "run_times": {"this_calculation": ["The learned potential PET-OMat, finite-difference Hessian to precondition DFT's relaxation, 6 runs (18 atoms): 10 to 13 s each on 4 vCPUs (AMD EPYC), summing to 69 s.", "VASP, rev-vdW-DF2 relaxation in a fixed cell for the elastic constants, 6 runs (18 atoms, 12×12×12 k-mesh): from 29 min (3 steps) to 73 min (7 steps) on 32 vCPUs, summing to 5.4 h.", "Together these used 173 vCPU-hours."]}}